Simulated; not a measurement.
{"formula": "Cu4ZrSe4", "space_group": "I-42m", "property": "relaxed structure and formation energy", "method": {"name": "r²SCAN", "program": "dft", "known_error": "On compounds other than oxides and halides in our tests, it missed measured formation enthalpies by 0.06 eV per atom and volumes by 1.6% on average. Its competing phases and elements may have used any of our builds. Put on one zero, their energies agreed within 0.13 meV per atom in nine of ten, but about one magnetic run in fifty ended in another state."}, "notes": ["A learned potential took the relaxation's first steps, and DFT finished it. No distortion of lower symmetry was looked for, except any that an order of spins or orbitals brings, so the crystal may be unstable against one.", "The hull is built from a list of measured and predicted phases of these elements, in the same method. Most of those were relaxed by a learned potential and then loosely by DFT, which in a few left the potential's cell as it was.", "In our tests the cohesive energies of 22 transition metals missed by 0.4 eV per atom on average, and a compound carries its elements' errors in proportion.", "A label such as Cu1 counts that element's sites, in the structure's order.", "The formation energy is relative to fcc Cu, ω-Zr (lower in r²SCAN than its usual form) and trigonal Se.", "Our list of phases has no other structure of this formula, so none was compared.", "r²SCAN puts Cu's and Ag's filled d levels too high, so such a compound's gap is typically 0.6 to 1.1 eV too narrow, and can close."], "values": {"formation_energy_eV_per_atom": -0.592, "energy_above_hull_meV_per_atom": 53, "cohesive_energy_eV_per_atom": 4.08, "band_gap_eV": 1.64, "gap_is_direct": true, "least_direct_gap_eV": 1.64, "density_g_per_cm3": 5.86, "volume_Å3_per_atom": 20.83, "magnetic_order": "none", "dimensions_of_bonding": 3, "is_polar": false, "nearest_neighbours_Å": {"Cu–Se": 2.44, "Zr–Se": 2.54}, "neighbours": {"Cu1": "4 Se at 2.50 Å and 2 Zr at 2.86 Å [CuSe₄ tetrahedron]", "Cu2": "4 Se (2 at 2.44 and 2 at 2.48 Å) and 1 Zr at 2.82 Å [CuSe₄ tetrahedron]", "Zr": "4 Se at 2.54 Å and 6 Cu (2 at 2.82 and 4 at 2.86 Å) [ZrSe₄ tetrahedron]", "Se": "4 Cu (1 at 2.44, 1 at 2.48 and 2 at 2.50 Å) and 1 Zr at 2.54 Å"}, "lowest_mixture_of_other_formulas": [{"formula": "Cu2ZrSe3", "space_group": "C2/m", "share_of_atoms": 0.667, "formation_energy_eV_per_atom": -0.888, "structure_is_by_analogy": true}, {"formula": "Cu3Se2", "space_group": "P-42_1m", "share_of_atoms": 0.278, "formation_energy_eV_per_atom": -0.191, "structure_is_from": "the Materials Project"}, {"formula": "Cu", "share_of_atoms": 0.056}], "energy_above_that_mixture_meV_per_atom": 53}, "structure": {"cell": {"a": 5.722, "c": 11.45}, "sites": [["Cu", "4c", 0, 0.5, 0], ["Cu", "4e", 0, 0, 0.2463], ["Zr", "2a", 0, 0, 0], ["Se", "8i", 0.2439, 0.2439, 0.3722]], "relaxed_in": "r²SCAN", "before_relaxation": {"source": "a calculated one from the Alexandria database", "space_group": "I-42m", "cell": {"a": 5.763, "c": 11.582}, "sites": [["Cu", "4c", 0, 0.5, 0], ["Cu", "4e", 0, 0, 0.2445], ["Zr", "2a", 0, 0, 0], ["Se", "8i", 0.2433, 0.2433, 0.3724]]}}, "notes_on_the_results": {"notes": ["Through its 4 Se, Cu1 shares edges with 2 Zr, and corners with 12 Cu (Cu–Se–Cu 108 to 111°). Through its 4 Se, Cu2 shares an edge with 1 Zr, and corners with 12 Cu (Cu–Se–Cu 108 to 111°) and 2 Zr. Through its 4 Se, Zr shares edges with 6 Cu, and corners with 4 Cu.", "The relaxed crystal is itself among the listed phases, one from Alexandria.", "No moments survive from a start with parallel spins.", "The band gap is direct, at Γ."]}, "run_times": {"relaxation_and_ground_state": ["r²SCAN single point, 2 runs (9 atoms): 14 s (75 k-points, spin-polarised) and 18 s (200 k-points) on 4 vCPUs (AMD EPYC).", "r²SCAN relaxation (9 atoms, 75 k-points, 4 steps): 19 s on 4 vCPUs (AMD EPYC).", "r²SCAN single point with band energies, 2 runs (9 atoms, 75 k-points): 10 s (bands at 3 k-points) and 16 s (bands at 49 k-points) on 4 vCPUs (AMD EPYC).", "Together these used 5.1 vCPU-minutes."]}}